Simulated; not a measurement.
{"material": "amorphous SiO₂/largely crystalline HfO₂ with an oxide layer of 50% Nb and 50% Tm", "family": "dipole layers between amorphous silica and largely crystalline hafnia", "design": {"dopant": "Tm", "codopant": "Nb", "share": 50}, "added_cations_1e14_per_cm2": {"Nb": 3.63, "Tm": 3.63}, "method": "Learned potentials made this structure. NEP89 quenched the two films, and PET-MAD relaxed them, and then, with every mass set to 25 u, melted the middle of the stack at 5000 K, held it at 3200 K for 4.5 ps, cooled it to 1400 K in 9 ps and then to 100 K, and relaxed it. r²SCAN in our DFT code at 500 eV (PAW, Γ point, dipole correction) then relaxed it for up to 12 steps, towards 0.12 eV/Å. Atoms tagged 0 stayed where the potentials put them, and those tagged 2 moved as one body. The undoped stacks' and crystalline oxides' values were calculated beforehand in our DFT code, with the same PAW files. A threshold shift is the vacuum step of a blank, which is the same stack with a layer of HfO₂, less this stack's. The learned potential is poor for open 4f shells, so it melted Lu in place of Tm, and only the DFT relaxation tells the two apart. There Tm is trivalent, with its 4f electrons held in the core, so their levels are left out of the gap.", "check_against_measurements": "This method missed its check: for six elements, differences between mean shifts were 0.32 V off, where 0.25 was allowed and predicting no change gives 0.44. That supports a large change's direction, and not its size. The other quantities are unchecked. No measured shift was compared for Nb. No measured shift was compared for Tm.", "limits": "There is no silicon channel, gate metal or fixed charge, and the layer was put at the interface by hand. The potentials have no explicit long-range electrostatics. PET-MAD's energies favour large dipoles more than r²SCAN's do, so it probably exaggerates differences between layers. The slab's free faces can set its gap. The melt's height is fixed by an assumed volume for each oxide, which the added thickness mostly repeats.", "note": "This is one small glass. Its step scatters from glass to glass by 0.6 to 1.2 V, depending on the layer, so only the mean of many is a prediction. A state's shares are as our DFT code divides it among the atoms, and another division would give other shares.", "caution": "Some of these results are doubtful; see the notes after them.", "zero_of_the_shifts": "The blank only adds HfO₂ to HfO₂, which should shift nothing, yet its vacuum step lies 0.26 ± 0.05 V from that of the stack with no layer, for an unknown cause. So the zero of these shifts is unsure by about that much, and those from the blank were mostly more negative than the measured ones. This layer's mean shift is negative from the blank and positive from the stack with no layer, so the calculation doesn't show which way it moves a threshold.", "threshold_shift_of_all_cells_V": {"mean": -0.153, "standard_error": 0.073, "cells": 128, "mean_from_the_stack_with_no_layer": 0.112}, "r2SCAN": {"vacuum_step_hafnia_less_silica_eV": -1.055, "slab_gap_eV": 3.077, "highest_filled_state_shares": {"O": 0.95, "Si": 0.0, "Hf": 0.05, "Tm": 0.0, "Nb": 0.0}, "lowest_empty_state_shares": {"O": 0.33, "Si": 0.01, "Hf": 0.07, "Tm": 0.01, "Nb": 0.59}, "threshold_shift_V": -0.564, "largest_force_left_eV_per_angstrom": 0.095, "dopants": {"Nb": {"effective_coordination_number": 5.47, "oxygen_bond_angstrom": 1.985, "share_of_its_oxygens_on_Si": 0.25, "share_of_its_oxygens_on_Hf": 0.75}, "Tm": {"effective_coordination_number": 5.37, "oxygen_bond_angstrom": 2.184, "share_of_its_oxygens_on_Si": 0.52, "share_of_its_oxygens_on_Hf": 0.57}}, "Si_O_Si_bridges": 40, "oxygens_on_one_Si": 16, "O_O_bonds": 0}, "structure_from_the_learned_potentials": {"cell_angstrom": [10.5, 10.5, 30.0], "elements": "O O O O O O Si Si O Si Si O Si Si O O O Si O O O O O Si O Si O O O O O O Si O O Si Si Si O Si O O O O Si O O O Si O O Si Si Si O Si O O O Si O Si O O O Si O O O Si O O O Hf O Hf O O Hf O O O O O Hf Hf O O O O O O Hf O Hf O O O O Hf O O O O O O Hf Hf Hf Hf O O Hf O O O Hf Hf O O O Hf O O O Hf Hf Hf O Hf O O O Hf Hf O O Hf O O O O O Hf Tm Tm Nb Nb O O O O O O O Tm O Nb Nb O O O O O O Tm O O", "tags": "010010110101110000001111100001100101110110010101000011100010001111111111211221122212122212112112111122211112121122222122212122222121121112112111111111111111111111111111", "positions_angstrom": [[6.141, 8.973, 7.657], [9.78, 5.034, 11.228], [9.391, 1.949, 9.416], [10.166, 5.298, 6.611], [0.903, 7.866, 10.301], [6.963, 2.756, 8.769], [8.331, 3.175, 9.519], [2.796, 5.957, 15.124], [1.742, 6.793, 5.839], [4.706, 8.79, 10.793], [8.683, 5.002, 7.217], [8.473, 0.225, 11.494], [6.417, 1.773, 14.346], [3.55, 8.531, 13.595], [5.403, 3.307, 6.811], [3.148, 7.397, 8.015], [1.824, 9.548, 8.34], [3.17, 6.574, 6.611], [3.683, 3.306, 8.789], [4.172, 9.455, 9.406], [6.268, 1.185, 12.829], [5.948, 3.263, 14.508], [9.283, 7.563, 12.112], [3.268, 3.797, 10.284], [4.998, 7.241, 10.494], [0.199, 6.823, 6.361], [8.494, 9.266, 6.933], [4.538, 7.1, 5.882], [6.724, 8.22, 5.361], [2.998, 2.436, 11.115], [0.927, 0.939, 12.086], [7.877, 6.436, 6.995], [0.592, 8.653, 8.927], [1.855, 4.639, 10.34], [10.077, 9.801, 9.41], [9.001, 0.389, 9.933], [0.354, 7.716, 11.824], [7.045, 10.371, 12.264], [7.638, 0.006, 9.171], [8.191, 4.916, 11.581], [2.818, 7.176, 14.088], [3.407, 5.007, 6.862], [8.854, 4.558, 8.79], [1.156, 6.35, 12.298], [5.357, 8.448, 6.3], [1.141, 3.655, 12.611], [4.016, 9.436, 6.642], [2.564, 1.791, 13.699], [8.147, 7.855, 6.151], [7.968, 3.675, 6.531], [6.979, 1.038, 6.824], [7.304, 10.127, 7.644], [1.918, 2.207, 12.269], [5.5, 5.746, 10.262], [7.368, 9.516, 13.638], [4.506, 4.257, 7.778], [0.11, 7.644, 7.763], [5.345, 5.358, 8.691], [6.031, 9.563, 11.298], [3.329, 9.028, 8.09], [9.567, 7.525, 5.383], [6.842, 2.643, 7.159], [7.938, 3.391, 11.073], [5.213, 2.839, 20.04], [3.586, 8.788, 11.99], [8.262, 5.27, 14.692], [4.468, 4.679, 10.963], [0.194, 1.683, 14.676], [7.034, 5.747, 10.798], [0.848, 4.938, 11.59], [0.643, 8.975, 12.876], [2.785, 9.785, 14.292], [10.401, 3.566, 24.637], [6.055, 9.289, 15.519], [5.088, 2.862, 17.409], [10.399, 10.257, 23.111], [5.15, 9.138, 22.824], [8.907, 6.73, 15.068], [6.825, 9.13, 19.527], [5.149, 6.416, 22.625], [5.15, 3.887, 22.815], [6.897, 3.567, 24.634], [5.844, 5.239, 18.635], [8.649, 9.142, 22.819], [4.779, 0.995, 20.453], [6.899, 5.005, 23.105], [10.402, 6.373, 24.577], [10.397, 1.123, 24.588], [4.284, 9.557, 16.664], [1.648, 9.137, 22.82], [7.886, 2.746, 19.925], [8.105, 8.971, 16.222], [1.648, 7.664, 24.208], [8.537, 10.217, 18.913], [0.149, 5.422, 17.172], [8.65, 3.892, 22.822], [10.136, 7.482, 17.217], [7.953, 1.494, 14.79], [7.634, 2.922, 17.32], [9.097, 2.387, 16.076], [5.157, 1.166, 22.627], [8.649, 6.419, 22.622], [3.396, 8.813, 24.639], [3.416, 4.518, 14.67], [3.002, 1.416, 18.91], [3.272, 10.213, 20.984], [5.401, 6.263, 20.509], [1.649, 2.418, 24.213], [1.469, 9.363, 20.321], [5.149, 7.666, 24.211], [10.286, 5.244, 20.967], [0.096, 7.734, 20.494], [10.402, 5.003, 23.105], [3.4, 6.37, 24.58], [1.654, 6.414, 22.622], [10.398, 8.814, 24.636], [3.399, 10.251, 23.11], [9.857, 9.488, 17.261], [6.899, 6.373, 24.579], [6.9, 8.815, 24.637], [8.65, 1.172, 22.627], [8.864, 1.105, 20.411], [1.651, 3.885, 22.818], [5.442, 0.159, 18.764], [3.401, 3.564, 24.636], [3.4, 5.003, 23.106], [8.648, 7.669, 24.207], [5.151, 2.419, 24.209], [3.402, 1.122, 24.58], [4.22, 1.058, 17.17], [1.645, 1.165, 22.63], [7.004, 5.502, 15.722], [1.269, 5.53, 15.487], [6.9, 10.257, 23.112], [8.766, 6.616, 20.585], [1.389, 5.396, 18.613], [7.096, 5.239, 20.926], [8.65, 2.419, 24.214], [6.822, 0.142, 20.939], [3.502, 5.501, 20.89], [6.904, 1.124, 24.588], [10.068, 1.006, 17.161], [3.691, 6.243, 16.453], [1.576, 6.172, 20.403], [1.65, 3.222, 15.072], [5.163, 4.456, 15.992], [6.533, 3.474, 18.813], [1.181, 1.676, 18.175], [7.08, 7.828, 21.03], [7.907, 5.085, 13.156], [2.469, 1.701, 16.446], [0.126, 2.033, 19.614], [5.575, 0.796, 15.431], [5.148, 7.914, 19.431], [2.457, 7.811, 19.47], [3.888, 7.846, 17.786], [6.123, 7.705, 16.91], [1.15, 0.173, 13.919], [7.925, 6.967, 16.967], [1.059, 10.08, 18.465], [9.362, 4.219, 15.226], [0.507, 3.305, 17.073], [8.716, 5.424, 17.807], [10.362, 10.35, 21.05], [8.053, 7.624, 18.793], [9.201, 8.538, 13.995], [0.088, 9.656, 15.3], [5.058, 8.383, 14.144]]}, "structure_after_r2SCAN": {"cell_angstrom": [10.5, 10.5, 30.0], "elements": "O O O O O O Si Si O Si Si O Si Si O O O Si O O O O O Si O Si O O O O O O Si O O Si Si Si O Si O O O O Si O O O Si O O Si Si Si O Si O O O Si O Si O O O Si O O O Si O O O Hf O Hf O O Hf O O O O O Hf Hf O O O O O O Hf O Hf O O O O Hf O O O O O O Hf Hf Hf Hf O O Hf O O O Hf Hf O O O Hf O O O Hf Hf Hf O Hf O O O Hf Hf O O Hf O O O O O Hf Tm Tm Nb Nb O O O O O O O Tm O Nb Nb O O O O O O Tm O O", "tags": "010010110101110000001111100001100101110110010101000011100010001111111111211221122212122212112112111122211112121122222122212122222121121112112111111111111111111111111111", "positions_angstrom": [[6.141, 8.973, 7.657], [9.851, 5.008, 11.224], [9.391, 1.949, 9.416], [10.166, 5.298, 6.611], [0.959, 7.863, 10.283], [6.963, 2.756, 8.769], [8.334, 3.175, 9.518], [3.039, 5.98, 15.056], [1.742, 6.793, 5.839], [4.782, 8.81, 10.771], [8.683, 5.002, 7.217], [8.539, 0.235, 11.482], [6.647, 1.837, 14.314], [3.736, 8.549, 13.588], [5.403, 3.307, 6.811], [3.148, 7.397, 8.015], [1.824, 9.548, 8.34], [3.17, 6.574, 6.611], [3.683, 3.306, 8.789], [4.172, 9.455, 9.406], [6.39, 1.229, 12.817], [6.15, 3.313, 14.512], [9.393, 7.613, 12.122], [3.315, 3.806, 10.283], [5.084, 7.262, 10.476], [0.199, 6.823, 6.361], [8.494, 9.266, 6.933], [4.538, 7.1, 5.882], [6.724, 8.22, 5.361], [3.063, 2.423, 11.067], [1.013, 0.941, 12.087], [7.877, 6.436, 6.995], [0.592, 8.653, 8.927], [1.908, 4.649, 10.33], [10.077, 9.801, 9.41], [9.013, 0.394, 9.918], [0.459, 7.725, 11.821], [7.119, 10.395, 12.251], [7.638, 0.006, 9.171], [8.258, 4.909, 11.584], [3.002, 7.171, 13.994], [3.407, 5.007, 6.862], [8.854, 4.558, 8.79], [1.23, 6.345, 12.294], [5.357, 8.448, 6.3], [1.266, 3.657, 12.611], [4.016, 9.436, 6.642], [2.746, 1.768, 13.62], [8.147, 7.855, 6.151], [7.968, 3.675, 6.531], [6.979, 1.038, 6.824], [7.304, 10.127, 7.644], [2.015, 2.198, 12.239], [5.544, 5.75, 10.263], [7.487, 9.562, 13.628], [4.506, 4.257, 7.778], [0.11, 7.644, 7.763], [5.345, 5.358, 8.691], [6.105, 9.589, 11.283], [3.329, 9.028, 8.09], [9.567, 7.525, 5.383], [6.842, 2.643, 7.159], [7.975, 3.39, 11.077], [5.633, 2.917, 19.994], [3.702, 8.833, 11.993], [8.519, 5.283, 14.673], [4.512, 4.686, 10.967], [0.455, 1.695, 14.675], [7.079, 5.73, 10.813], [0.919, 4.933, 11.592], [0.818, 8.971, 12.862], [2.982, 9.783, 14.333], [10.803, 3.646, 24.574], [6.291, 9.316, 15.483], [5.441, 2.924, 17.416], [10.801, 10.336, 23.049], [5.552, 9.218, 22.762], [9.126, 6.766, 15.023], [7.175, 9.214, 19.497], [5.551, 6.496, 22.562], [5.552, 3.966, 22.752], [7.299, 3.647, 24.572], [6.167, 5.338, 18.549], [9.051, 9.221, 22.756], [5.17, 1.08, 20.41], [7.301, 5.085, 23.042], [10.804, 6.452, 24.514], [10.799, 1.203, 24.526], [4.586, 9.622, 16.678], [2.05, 9.216, 22.757], [8.299, 2.822, 19.872], [8.371, 9.024, 16.193], [2.05, 7.744, 24.146], [8.891, 10.278, 18.891], [0.45, 5.44, 17.171], [9.052, 3.971, 22.76], [10.431, 7.492, 17.126], [8.213, 1.607, 14.674], [7.967, 2.952, 17.281], [9.39, 2.398, 16.004], [5.559, 1.245, 22.565], [9.051, 6.499, 22.56], [3.798, 8.892, 24.576], [3.676, 4.554, 14.618], [3.324, 1.455, 18.868], [3.676, 10.281, 20.929], [5.785, 6.345, 20.447], [2.051, 2.497, 24.151], [1.86, 9.45, 20.265], [5.551, 7.745, 24.149], [10.676, 5.324, 20.902], [0.473, 7.811, 20.415], [10.804, 5.083, 23.043], [3.802, 6.45, 24.518], [2.056, 6.493, 22.56], [10.8, 8.894, 24.573], [3.801, 10.33, 23.048], [10.139, 9.511, 17.271], [7.301, 6.453, 24.517], [7.302, 8.894, 24.575], [9.052, 1.251, 22.565], [9.242, 1.174, 20.371], [2.053, 3.964, 22.756], [5.82, 0.245, 18.728], [3.803, 3.644, 24.573], [3.802, 5.082, 23.043], [9.05, 7.749, 24.144], [5.553, 2.499, 24.147], [3.804, 1.202, 24.517], [4.558, 1.142, 17.156], [2.047, 1.244, 22.568], [7.317, 5.472, 15.77], [1.53, 5.546, 15.464], [7.302, 10.336, 23.05], [9.156, 6.685, 20.509], [1.766, 5.492, 18.54], [7.483, 5.298, 20.828], [9.052, 2.498, 24.151], [7.209, 0.232, 20.896], [3.892, 5.574, 20.831], [7.306, 1.204, 24.525], [10.346, 1.031, 17.134], [3.956, 6.319, 16.354], [1.964, 6.241, 20.349], [1.927, 3.254, 15.025], [5.412, 4.528, 16.018], [6.942, 3.582, 18.782], [1.5, 1.699, 18.1], [7.468, 7.893, 20.974], [8.052, 5.094, 13.168], [2.814, 1.787, 16.406], [0.517, 2.092, 19.568], [5.884, 0.836, 15.428], [5.519, 7.991, 19.382], [2.848, 7.882, 19.47], [4.219, 7.875, 17.751], [6.402, 7.709, 16.843], [1.355, 0.16, 13.9], [8.21, 6.993, 16.945], [1.398, 10.094, 18.387], [9.648, 4.256, 15.189], [0.803, 3.338, 17.023], [9.024, 5.478, 17.87], [10.755, 10.426, 20.989], [8.407, 7.74, 18.72], [9.364, 8.621, 13.997], [0.314, 9.687, 15.282], [5.232, 8.393, 14.153]]}, "notes_on_the_results": {"known_limit": "Where our DFT code holds a lanthanide's 4f shell in the core, it uses pslibrary's PAW files with an added f projector. That projector was set by agreement with VASP, so a repeat in VASP isn't wholly independent. "}, "run_times": ["melt and quench of 2 cells with the learned potential PET-MAD, 64 runs (168 atoms): 2,195 to 6,364 s each on 4 vCPUs (AMD EPYC, Intel Xeon).", "r²SCAN relaxation in our DFT code, 128 runs (168 atoms): 156 to 834 s each on 16 vCPUs (AMD EPYC, Intel Xeon).", "HSE06 single point in our DFT code, 4 runs (168 atoms): 662 to 961 s each on 16 vCPUs (AMD EPYC)."]}